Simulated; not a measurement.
{"formula": "Ba2CaPd3O6", "space_group": "Fmmm", "property": "point defect", "of": {"defect": "Ca on Ba's site", "site": ["Ba", "8f", 0.25, 0.25, 0.25]}, "method": {"name": "r²SCAN supercell at one k-point, searched from several starting structures in PBEsol, corrected for its size, and set against HSE06's band edges", "program": "VASP 6.6.1, with our DFT code for the band edges and the permittivity, and pydefect 0.10.1 for the correction"}, "notes": ["O₂ is taken as no richer than at 1000 K and 1 bar, and all else is at 0 K.", "An electron that might trap itself beside it wasn't sought. Only the nearest neighbours are listed, so longer bonds may be left out. In such a compound of Pd, HSE06's gap may be too wide as well as too narrow, and the levels' depths err with it. The edges' error also passes into the formation energies of charged states, and of those with a shallow or localised carrier.", "The remaining notes are on the crystal's structure and ground state.", "In our tests on compounds of Rh, Ir, Pd, Pt or Au with oxygen or a halogen, the gap in r²SCAN was typically 30 to 50% narrower than HSE06's, which may itself be too wide."], "caution": "Some of these results are doubtful; see the notes after them.", "values": {"host_band_gap_eV": 3.06, "stable_charges": [0], "further_charges_may_be_stable": true, "transition_levels": [], "formation_energy_with_fermi_level_at_valence_band_top_eV": {"0": 1.01}, "formation_energy_with_fermi_level_in_mid_gap_eV": 1.01, "growth_for_these_energies": {"favours_the_defect": "most", "chemical_potentials_from_elements_at_0_K_eV": {"Ca": -5.14, "Ba": -4.64}, "in_equilibrium_with": ["solid CaPd₃O₄ from the Materials Project", "solid CaO from the Materials Project"]}, "opposite_growth": {"chemical_potentials_from_elements_at_0_K_eV": {"Ca": -5.21, "Ba": -4.45}, "in_equilibrium_with": ["solid BaPdO₂ from our own calculations"], "adds_to_formation_energy_eV": 0.25}}, "structure": {"cell": {"a": 8.768, "b": 11.472, "c": 15.015}, "sites": [["Ba", "8f", 0.25, 0.25, 0.25], ["Ba", "8h", 0, 0.2319, 0], ["Ca", "8i", 0, 0, 0.3291], ["Pd", "8g", 0.3257, 0, 0], ["Pd", "16n", 0.1584, 0, 0.1516], ["O", "16m", 0, 0.1175, 0.1947], ["O", "32p", 0.1875, 0.1171, 0.3986]], "relaxed_in": "r²SCAN", "starting_structure": "a measured one from the Crystallography Open Database"}, "ground_state": {"method": "r²SCAN", "program": "our DFT code", "energy_above_hull_meV_per_atom": 0, "magnetic_order": "none"}, "notes_on_the_results": {"notes": ["Charges from +2 to −2 were calculated, in a supercell of 96 atoms whose images lie 11.5 Å apart. There, at one mean-value k-point, away from Γ, VASP relaxed 19 defect structures with PBEsol, and then, with r²SCAN, the best at each charge that the defect held. A relaxation stops, often at its first step in the second functional, once it is predicted to gain under 4 meV more in the first or 8 meV in the second, and that gain is counted. One that runs out of steps may have up to 50 meV left. The size correction (after Kumagai and Oba) uses a static permittivity of 12 to 67 by axis. Of two sites it is on the one that is lowest at a charge of 0, by 0.44 eV in PBEsol. Its other charges were started only there, and on another site its levels may differ.", "Aligned by the mean electrostatic potential, HSE06's valence-band top lies 0.81 eV below r²SCAN's, and its conduction-band bottom 0.57 eV above r²SCAN's, whose gap is 1.68 eV with the supercell's settings. Unless it is said below, a deep level stays put while those edges move, so its depth changes by that edge's shift.", "At a charge of 0, it has 7 O at 2.41 to 2.93 Å and 4 Pd at 3.13 to 3.45 Å, where Ba had 8 O at 2.76 to 2.79 Å and 4 Pd at 3.32 Å (of which 1 O is now 3.08 Å away), and lies 0.3 Å off the site. At a charge of −1, with one unpaired electron and 65% of the atoms' spin on one Pd, it has 8 O at 2.38 to 2.96 Å and 4 Pd at 3.16 to 3.40 Å, where Ba had 8 O at 2.76 to 2.79 Å and 4 Pd at 3.32 Å, and lies 0.3 Å off the site. At a charge of +1 the defect has the localised hole. It is shared by two Pd, which close from 3.08 to 2.86 Å and hold 26% of its orbital each.", "The following capture's numbers are only for information, and aren't settled, since the energy of one of its two charges isn't. At a charge of −1 the defect can capture a hole from the valence-band top, which frees 2.14 eV. Its luminescence isn't settled, since with the atoms held the charge of 0 didn't stay on the defect, so these numbers are only for information. The atoms then move, by 6.6 amu^½ Å in mass-weighted distance, and give 1.01 eV to phonons, so the emission peaks at 1.13 eV. Of that relaxation, 0.17 eV is the correction for the cell's size, mostly for the ions' polarisation beyond it. The motion and its forces are only those within the cell. By the forces that set off that motion, the phonons' mean energy is 42 meV, and so the Huang–Rhys factor is 24. That makes the band 0.49 eV wide at half its height in the cold, and 0.59 eV at 300 K. The two states' parabolas cross 0.32 eV up, which is the classical barrier to capture without light. Any error in HSE06's gap passes into these energies.", "At a charge of −1, but for the move of the conduction-band bottom to HSE06's, electrons are bound hardly more deeply than in the perfect crystal, if at all, and may lie on the host. So that charge isn't counted. A hole traps itself beside it by 0.31 eV, and in the perfect crystal by perhaps 0.30 eV, so the defect hardly binds it, and the energy and levels at a charge of +1 aren't counted. Whether a charge more negative than 0 is stable isn't known, since that turns on an energy that this method can't give.", "These numbers aren't settled, and are only for information. With the Fermi level at the valence-band top, the formation energy came out at 0.70 eV at a charge of +1, 3.16 eV at −1 and 6.91 eV at −2. A localised carrier's energy is from an orbital of the distorted cell without it, and moves with its band edge from r²SCAN to HSE06. Counted from the valence-band top, the runs put the level (+1/0) at 0.31 eV and the level (0/−1) at 2.15 eV."], "on_the_method": {"known_error": "This sort of defect wasn't checked systematically, but donors' levels deeper than 0.1 eV were 0.4 eV from measured ones on average, and anion vacancies' 0.6 eV; formation energies were 0.5 eV off for Schottky and Frenkel pairs, nearly all in halides, and a like calculation of neutral oxygen vacancies was 0.8 eV off."}}, "run_times": {"this_property": ["Our DFT code, r²SCAN single point (24 atoms, 32 k-points): 20 s on 4 vCPUs (Intel Xeon).", "Our DFT code, HSE06 single point with band energies (24 atoms, 32 k-points, bands at 5 k-points): 2.7 min on 16 vCPUs (AMD EPYC).", "Our DFT code, r²SCAN single point with band energies (24 atoms, 63 k-points, bands at 4 k-points): 27 s on 4 vCPUs (Intel Xeon).", "Our DFT code, r²SCAN DFPT Γ-point phonons, permittivity and Born charges with their ground state (24 atoms, 45 k-points, further k-points of its own for the field's response): 1.9 min on 16 vCPUs (AMD EPYC).", "Our DFT code, r²SCAN DFPT Γ-point phonons with their ground state (24 atoms, 189 k-points): 3.7 min on 16 vCPUs (AMD EPYC).", "pydefect, finite-size charge corrections, 29 runs: 2 to 7 s each on 4 vCPUs, summing to 96 s.", "Its runs, timed or not, include those on the perfect crystal, and any on an element, but not those behind its hull of competing phases."]}}